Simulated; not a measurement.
{"formula": "LaAuSbS", "space_group": "R-3m", "property": "orbital make-up of the electronic states", "method": {"name": "r²SCAN+rVV10, with Löwdin's projections of the states", "program": "our DFT code", "known_error": "In our tests on 61 crystals, our DFT code and VASP agreed within 0.05 eV on a centre and 1 point on a share nine times in ten, but another choice of orbitals often changes a share by 10 to 60% of itself, and typically moves a centre by 0.1 eV, or by 0.3 for an early metal's d and 0.7 for a metal's p."}, "notes": ["Our DFT code projects the states on free atoms' orbitals, made orthogonal by Löwdin's method, and our own script averages over energy, so counts and shares are approximate.", "A shell's centre is the mean energy of the middle 80% of its filled states, over all its element's atoms, and its marks are the means around their 10% and 90% points. Its count includes its share of the bonds, so a formally empty shell has one too.", "Energies are from the Fermi level, and states are counted down to −12 eV, or −17 for La 5d, Sb 5s, Sb 5p and S 3p. A shell may have gaps between its marks, so its centre is a mean and needn't be a level. Weight in a distant band can pull a mark far out, and the centre too.", "Densities of states are of both spins, and are converged to about 5%, except beside narrow peaks and in dips. Those at the Fermi level are averaged over about 0.1 eV, so beside a steep edge they take in its tail.", "The rest of the states lies in shells that aren't named, such as most elements' outer s, or in no orbital, as between the atoms. Most metals' empty p shells aren't projected on, so their neighbours' counts and shares take in part of that weight.", "The d shell of La is wide enough to take in part of the neighbours' states, so its weight in the filled states and at the Fermi level can be too high.", "The f shell of La is empty in the free atom, so its count is mixed in from other states, and its weight in the filled states and at the Fermi level depends much on the projection.", "These states are calculated without spin–orbit coupling, which would split Au 5d and Sb 5p."], "values": {"filled_shells": {"La 5d": {"electrons_per_atom": 1.9, "centre_eV": null, "lower_mark_eV": null, "upper_mark_eV": -1.0}, "La 4f": {"electrons_per_atom": 0.2, "centre_eV": -2.57, "lower_mark_eV": -4.4, "upper_mark_eV": -0.7}, "Au 5d": {"electrons_per_atom": 9.6, "centre_eV": -5.11, "lower_mark_eV": -6.0, "upper_mark_eV": -3.7}, "Sb 5s": {"electrons_per_atom": 1.7, "centre_eV": -9.67, "lower_mark_eV": -11.1, "upper_mark_eV": -3.3}, "Sb 5p": {"electrons_per_atom": 3.5, "centre_eV": -3.36, "lower_mark_eV": null, "upper_mark_eV": -0.8}, "S 3p": {"electrons_per_atom": 4.5, "centre_eV": -3.4, "lower_mark_eV": -4.5, "upper_mark_eV": -2.2}}, "states_at_the_fermi_level_per_eV_per_atom": 0.26, "mean_states_per_eV_per_atom_in_ranges_from_the_fermi_level": {"−1.5 to 0 eV": 0.34, "−0.3 to 0 eV": 0.2, "0 to 0.3 eV": 0.38, "0 to 1.5 eV": 0.39}, "shares_at_the_fermi_level_percent": {"Sb 5p": 45, "La 5d": 22, "Au 5d": 9, "S 3p": 6, "La 4f": 5, "Sb 5s": 2, "the rest": 11}, "states_at_the_fermi_level_per_eV_per_atom_of_its_element": {"La 5d": 0.22, "La 4f": 0.054, "Au 5d": 0.094, "Sb 5s": 0.02, "Sb 5p": 0.47, "S 3p": 0.063}}, "structure": {"cell": {"a": 4.643, "c": 34.232}, "sites": [["La", "6c", 0, 0, 0.1107], ["Au", "6c", 0, 0, 0.3791], ["Sb", "6c", 0, 0, 0.2941], ["S", "6c", 0, 0, 0.1967]], "relaxed_in": "r²SCAN+rVV10", "starting_structure": "a calculated one from the Alexandria database"}, "ground_state": {"method": "r²SCAN+rVV10", "program": "our DFT code", "energy_above_hull_meV_per_atom": 135, "magnetic_order": "none"}, "notes_on_the_results": {"notes": ["Part of La 5d lies far down, among the s bands, which pull its lower mark down to −10.4 eV, and can pull its centre too, which comes out at −3.84 eV, so neither is given as a value.", "Part of Sb 5p lies far down, among the s bands, which pull its lower mark down to −6.2 eV, so that isn't given as a value.", "Within 1.5 eV of the Fermi level the density of states, per eV and atom and averaged over about 0.1 eV, is highest (0.95) at +1.45 eV. Within 1.5 eV of the Fermi level it is lowest (0.049) at +0.80 eV."]}, "run_times": {"this_property": ["Our DFT code, r²SCAN+rVV10 single point with density of states (8 atoms, 9×9×9 k-mesh, 17×17×17 k-mesh for the density of states): 36 s on 16 vCPUs (AMD EPYC)."]}}